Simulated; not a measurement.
{"formula": "Ag2Cr3TaS8", "space_group": "P2/m", "property": "band gap", "method": {"name": "HSE06, without phonons or spin–orbit coupling, but for the values that name the coupling", "program": "dft", "known_error": "In our tests on 44 magnetic insulators of 3d metals, HSE06 missed the measured gap, mostly an edge of absorption, by 0.7 eV on average, and was usually too wide."}, "notes": ["Whether the gap is direct is judged in the zone of the magnetic cell, which is twice as large as the crystal's primitive cell and folds its bands.", "HSE06 can open a false gap in a magnetic chalcogenide, pnictide or intermetallic compound of V, Cr, Fe, Co or Ni that is really a metal, or make a real gap far too wide: in one of our tests three times the measured one.", "That is with the moments along c, and is only an estimate, since a magnet's band edges may be other states in the two methods.", "The remaining notes are on the crystal's structure and ground state.", "r²SCAN can choose the wrong magnetic order, or give one to a crystal that really has none."], "caution": "The crystal's structure or ground state is in some doubt; see the notes after the results.", "values": {"band_gap_eV": 1.38, "gap_type": "direct", "least_direct_gap_eV": 1.38, "band_gap_with_spin_orbit_eV": 1.35}, "structure": {"cell": {"a": 6.023, "b": 6.927, "c": 6.454, "beta": 90.78}, "sites": [["Ag", "2i", 0, 0.2242, 0], ["Cr", "1g", 0.5, 0, 0.5], ["Cr", "2k", 0, 0.2535, 0.5], ["Ta", "1h", 0.5, 0.5, 0.5], ["S", "2m", 0.1702, 0, 0.7003], ["S", "2n", 0.1708, 0.5, 0.7207], ["S", "4o", 0.3295, 0.2473, 0.2868]], "relaxed_in": "r²SCAN", "starting_structure": "a calculated one from the Materials Project"}, "ground_state": {"method": "r²SCAN", "program": "dft", "energy_above_hull_meV_per_atom": 17, "band_gap_eV": 0.88, "band_gap_with_spin_orbit_eV": 0.85, "magnetic_order": "antiferromagnetic"}, "notes_on_the_results": {"notes": ["The gap with spin–orbit coupling is HSE06's, less the 0.03 eV that the coupling takes from the gap in r²SCAN on this structure.", "The remaining notes are on the crystal's structure and ground state.", "The crystal lies 17 meV per atom above another structure of this formula, one from the Materials Project in space group Pmna."]}, "run_times": {"this_property": ["HSE06 single point with band energies (28 atoms, 16 k-points, bands at 1 k-point, spin-polarised): 2.0 min on 32 vCPUs (Intel Xeon).", "PBEsol+U single point (28 atoms, 9 k-points, spin-polarised): 21 s on 4 vCPUs (Intel Xeon).", "HSE06 single point (28 atoms, 16 k-points, spin-polarised): 82 s on 32 vCPUs (Intel Xeon).", "Together these used 1.8 vCPU-hours."]}}